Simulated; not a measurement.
{"formula": "Li4GeO4", "space_group": "Cmcm", "property": "shifts of the vibrations at Γ with pressure", "method": {"name": "harmonic modes at Γ, from force constants by perturbation theory in r²SCAN, in cells with 2% less and more volume, with the shape and atoms relaxed", "program": "The DFT code, with our own scripts for the modes and their slopes", "known_error": "In our tests on 14 insulators without moments, half of 62 measured slopes, all under 10 cm⁻¹ per GPa, were met within 0.4, and nine in ten within 1.1."}, "notes": ["A Grüneisen parameter is −d ln ν/d ln V, and a slope is that times the frequency over the bulk modulus, both at zero pressure and 0 K.", "In our tests, two codes' Grüneisen parameters differed by up to 0.15 for lines above 170 cm⁻¹, and mostly by up to 0.4 for those from 90 to 150, and none under 90 was compared. For a line near 90 cm⁻¹ that pressure softens fast, they were −5.9 and −4.4.", "Polar modes are taken at their transverse frequencies.", "The remaining notes are on the crystal's structure and ground state.", "The gap in r²SCAN is typically 20 to 30% too narrow, by our tests."], "caution": "The crystal's structure or ground state is in some doubt; see the notes after the results.", "structure": {"cell": {"a": 7.754, "b": 7.307, "c": 6.038}, "sites": [["Li", "8e", 0.1612, 0, 0], ["Li", "8g", 0.1474, 0.2721, 0.25], ["Ge", "4c", 0, 0.6601, 0.25], ["O", "8f", 0, 0.2042, 0.5067], ["O", "8g", 0.1951, 0.5366, 0.25]], "relaxed_in": "r²SCAN", "starting_structure": "a measured one from the Crystallography Open Database"}, "values": {"highest_mode_slope_cm-1_per_GPa": 6.4, "highest_mode_gruneisen_parameter": 0.76, "least_gruneisen_parameter_of_modes_from_50_cm-1": -0.1, "modes": [{"frequency_cm-1": 112, "symmetry": "B1g", "allowed_in": "Raman", "gruneisen_parameter": -0.1, "slope_cm-1_per_GPa": -0.1, "kinetic_energy_and_motion": "O 77%, Li 22%; turns GeO₄ groups"}, {"frequency_cm-1": 137, "symmetry": "B3g", "allowed_in": "Raman", "gruneisen_parameter": 0.1, "slope_cm-1_per_GPa": 0.2, "kinetic_energy_and_motion": "Ge 60%, O 32%; shifts GeO₄ groups"}, {"frequency_cm-1": 177, "symmetry": "Ag", "allowed_in": "Raman", "gruneisen_parameter": 0.48, "slope_cm-1_per_GPa": 0.9, "kinetic_energy_and_motion": "Ge 73%, O 25%; shifts GeO₄ groups"}, {"frequency_cm-1": 188, "symmetry": "B1g", "allowed_in": "Raman", "gruneisen_parameter": 0.6, "slope_cm-1_per_GPa": 1.2, "kinetic_energy_and_motion": "Ge 70%, O 23%; shifts GeO₄ groups"}, {"frequency_cm-1": 206, "symmetry": "B2g", "allowed_in": "Raman", "gruneisen_parameter": 0.2, "slope_cm-1_per_GPa": 0.5, "kinetic_energy_and_motion": "O 79%, Li 21%; turns GeO₄ groups"}, {"frequency_cm-1": 260, "symmetry": "B1u", "allowed_in": "infrared", "gruneisen_parameter": 0.43, "slope_cm-1_per_GPa": 1.2, "kinetic_energy_and_motion": "O 85%, Li 15%; turns GeO₄ groups"}, {"frequency_cm-1": 261, "symmetry": "B3u", "allowed_in": "infrared", "gruneisen_parameter": 2.59, "slope_cm-1_per_GPa": 7.5, "kinetic_energy_and_motion": "O 59%, Li 37%"}, {"frequency_cm-1": 274, "symmetry": "B1g", "allowed_in": "Raman", "gruneisen_parameter": 2.83, "slope_cm-1_per_GPa": 8.6, "kinetic_energy_and_motion": "Li 78%, O 22%"}, {"frequency_cm-1": 285, "symmetry": "B2g", "allowed_in": "Raman", "gruneisen_parameter": 2.79, "slope_cm-1_per_GPa": 8.8, "kinetic_energy_and_motion": "Li 92%"}, {"frequency_cm-1": 287, "symmetry": "Au", "allowed_in": "neither Raman nor infrared", "gruneisen_parameter": 0.5, "slope_cm-1_per_GPa": 1.6, "kinetic_energy_and_motion": "O 71%, Li 29%"}, {"frequency_cm-1": 299, "symmetry": "Ag", "allowed_in": "Raman", "gruneisen_parameter": 0.21, "slope_cm-1_per_GPa": 0.7, "kinetic_energy_and_motion": "O 79%, Li 19%; bends GeO₄ groups"}, {"frequency_cm-1": 301, "symmetry": "B3g", "allowed_in": "Raman", "gruneisen_parameter": 1.23, "slope_cm-1_per_GPa": 4.1, "kinetic_energy_and_motion": "O 71%, Li 16%; turns GeO₄ groups"}, {"frequency_cm-1": 308, "symmetry": "B1u", "allowed_in": "infrared", "gruneisen_parameter": 0.0, "slope_cm-1_per_GPa": 0.0, "kinetic_energy_and_motion": "O 38%, Ge 36%, Li 26%; bends GeO₄ groups"}, {"frequency_cm-1": 320, "symmetry": "Au", "allowed_in": "neither Raman nor infrared", "gruneisen_parameter": 2.35, "slope_cm-1_per_GPa": 8.3, "kinetic_energy_and_motion": "Li 85%, O 15%"}, {"frequency_cm-1": 326, "symmetry": "B2u", "allowed_in": "infrared", "gruneisen_parameter": 0.11, "slope_cm-1_per_GPa": 0.4, "kinetic_energy_and_motion": "Ge 39%, O 36%, Li 24%; bends GeO₄ groups"}, {"frequency_cm-1": 346, "symmetry": "B3u", "allowed_in": "infrared", "gruneisen_parameter": 1.47, "slope_cm-1_per_GPa": 5.6, "kinetic_energy_and_motion": "Li 58%, O 42%"}, {"frequency_cm-1": 355, "symmetry": "B2u", "allowed_in": "infrared", "gruneisen_parameter": 1.92, "slope_cm-1_per_GPa": 7.5, "kinetic_energy_and_motion": "O 83%, Li 17%; bends GeO₄ groups"}, {"frequency_cm-1": 369, "symmetry": "B3u", "allowed_in": "infrared", "gruneisen_parameter": 0.73, "slope_cm-1_per_GPa": 3.0, "kinetic_energy_and_motion": "O 36%, Li 35%, Ge 29%"}, {"frequency_cm-1": 369, "symmetry": "B2g", "allowed_in": "Raman", "gruneisen_parameter": 1.04, "slope_cm-1_per_GPa": 4.2, "kinetic_energy_and_motion": "O 81%, Li 19%; bends GeO₄ groups"}, {"frequency_cm-1": 379, "symmetry": "B3g", "allowed_in": "Raman", "gruneisen_parameter": 1.42, "slope_cm-1_per_GPa": 5.9, "kinetic_energy_and_motion": "O 58%, Li 39%"}, {"frequency_cm-1": 390, "symmetry": "B1g", "allowed_in": "Raman", "gruneisen_parameter": 2.6, "slope_cm-1_per_GPa": 11.2, "kinetic_energy_and_motion": "Li 79%, O 20%"}, {"frequency_cm-1": 393, "symmetry": "B1u", "allowed_in": "infrared", "gruneisen_parameter": 2.02, "slope_cm-1_per_GPa": 8.8, "kinetic_energy_and_motion": "Li 79%, O 21%"}, {"frequency_cm-1": 399, "symmetry": "Au", "allowed_in": "neither Raman nor infrared", "gruneisen_parameter": 1.16, "slope_cm-1_per_GPa": 5.1, "kinetic_energy_and_motion": "O 65%, Li 35%; turns GeO₄ groups"}, {"frequency_cm-1": 407, "symmetry": "Ag", "allowed_in": "Raman", "gruneisen_parameter": 2.26, "slope_cm-1_per_GPa": 10.2, "kinetic_energy_and_motion": "O 54%, Li 43%"}, {"frequency_cm-1": 432, "symmetry": "B2u", "allowed_in": "infrared", "gruneisen_parameter": 1.79, "slope_cm-1_per_GPa": 8.5, "kinetic_energy_and_motion": "Li 59%, O 41%"}, {"frequency_cm-1": 446, "symmetry": "B3u", "allowed_in": "infrared", "gruneisen_parameter": 2.08, "slope_cm-1_per_GPa": 10.3, "kinetic_energy_and_motion": "Li 60%, O 39%"}, {"frequency_cm-1": 448, "symmetry": "B1g", "allowed_in": "Raman", "gruneisen_parameter": 1.78, "slope_cm-1_per_GPa": 8.8, "kinetic_energy_and_motion": "Li 55%, O 41%"}, {"frequency_cm-1": 453, "symmetry": "Ag", "allowed_in": "Raman", "gruneisen_parameter": 1.67, "slope_cm-1_per_GPa": 8.3, "kinetic_energy_and_motion": "Li 51%, O 47%"}, {"frequency_cm-1": 468, "symmetry": "B2u", "allowed_in": "infrared", "gruneisen_parameter": 1.19, "slope_cm-1_per_GPa": 6.1, "kinetic_energy_and_motion": "Li 91%"}, {"frequency_cm-1": 477, "symmetry": "B1u", "allowed_in": "infrared", "gruneisen_parameter": 1.61, "slope_cm-1_per_GPa": 8.5, "kinetic_energy_and_motion": "Li 84%"}, {"frequency_cm-1": 496, "symmetry": "B2g", "allowed_in": "Raman", "gruneisen_parameter": 1.34, "slope_cm-1_per_GPa": 7.4, "kinetic_energy_and_motion": "Li 82%, O 18%"}, {"frequency_cm-1": 497, "symmetry": "Au", "allowed_in": "neither Raman nor infrared", "gruneisen_parameter": 1.96, "slope_cm-1_per_GPa": 10.8, "kinetic_energy_and_motion": "Li 51%, O 49%"}, {"frequency_cm-1": 500, "symmetry": "B3u", "allowed_in": "infrared", "gruneisen_parameter": 1.74, "slope_cm-1_per_GPa": 9.6, "kinetic_energy_and_motion": "Li 92%"}, {"frequency_cm-1": 503, "symmetry": "B3g", "allowed_in": "Raman", "gruneisen_parameter": 1.32, "slope_cm-1_per_GPa": 7.3, "kinetic_energy_and_motion": "Li 87%"}, {"frequency_cm-1": 503, "symmetry": "Ag", "allowed_in": "Raman", "gruneisen_parameter": 0.92, "slope_cm-1_per_GPa": 5.1, "kinetic_energy_and_motion": "Li 87%"}, {"frequency_cm-1": 507, "symmetry": "B1g", "allowed_in": "Raman", "gruneisen_parameter": 0.7, "slope_cm-1_per_GPa": 3.9, "kinetic_energy_and_motion": "Li 64%, O 31%"}, {"frequency_cm-1": 547, "symmetry": "B2g", "allowed_in": "Raman", "gruneisen_parameter": 1.81, "slope_cm-1_per_GPa": 10.9, "kinetic_energy_and_motion": "Li 85%"}, {"frequency_cm-1": 562, "symmetry": "B1u", "allowed_in": "infrared", "gruneisen_parameter": 1.67, "slope_cm-1_per_GPa": 10.3, "kinetic_energy_and_motion": "Li 79%, O 19%"}, {"frequency_cm-1": 568, "symmetry": "B2u", "allowed_in": "infrared", "gruneisen_parameter": 0.85, "slope_cm-1_per_GPa": 5.3, "kinetic_energy_and_motion": "Li 83%, O 16%"}, {"frequency_cm-1": 575, "symmetry": "B3g", "allowed_in": "Raman", "gruneisen_parameter": 1.46, "slope_cm-1_per_GPa": 9.2, "kinetic_energy_and_motion": "Li 50%, O 47%"}, {"frequency_cm-1": 577, "symmetry": "Ag", "allowed_in": "Raman", "gruneisen_parameter": 1.2, "slope_cm-1_per_GPa": 7.7, "kinetic_energy_and_motion": "Li 94%"}, {"frequency_cm-1": 586, "symmetry": "B1g", "allowed_in": "Raman", "gruneisen_parameter": 1.27, "slope_cm-1_per_GPa": 8.2, "kinetic_energy_and_motion": "Li 94%"}, {"frequency_cm-1": 604, "symmetry": "B2u", "allowed_in": "infrared", "gruneisen_parameter": 1.35, "slope_cm-1_per_GPa": 9.0, "kinetic_energy_and_motion": "Li 94%"}, {"frequency_cm-1": 689, "symmetry": "B1u", "allowed_in": "infrared", "gruneisen_parameter": 0.78, "slope_cm-1_per_GPa": 6.0, "kinetic_energy_and_motion": "O 83%, Ge 16%; stretches Ge–O antisymmetrically"}, {"frequency_cm-1": 691, "symmetry": "Ag", "allowed_in": "Raman", "gruneisen_parameter": 0.74, "slope_cm-1_per_GPa": 5.6, "kinetic_energy_and_motion": "O 85%; stretches Ge–O antisymmetrically"}, {"frequency_cm-1": 714, "symmetry": "B3g", "allowed_in": "Raman", "gruneisen_parameter": 0.68, "slope_cm-1_per_GPa": 5.4, "kinetic_energy_and_motion": "O 80%, Ge 19%; stretches Ge–O antisymmetrically"}, {"frequency_cm-1": 727, "symmetry": "B2u", "allowed_in": "infrared", "gruneisen_parameter": 0.64, "slope_cm-1_per_GPa": 5.1, "kinetic_energy_and_motion": "O 84%; stretches Ge–O antisymmetrically"}, {"frequency_cm-1": 728, "symmetry": "B1g", "allowed_in": "Raman", "gruneisen_parameter": 0.73, "slope_cm-1_per_GPa": 5.8, "kinetic_energy_and_motion": "O 83%, Ge 16%; stretches Ge–O antisymmetrically"}, {"frequency_cm-1": 744, "symmetry": "B3u", "allowed_in": "infrared", "gruneisen_parameter": 0.64, "slope_cm-1_per_GPa": 5.3, "kinetic_energy_and_motion": "O 80%, Ge 18%; stretches Ge–O antisymmetrically"}, {"frequency_cm-1": 759, "symmetry": "Ag", "allowed_in": "Raman", "gruneisen_parameter": 0.63, "slope_cm-1_per_GPa": 5.3, "kinetic_energy_and_motion": "O 97%; stretches Ge–O symmetrically"}, {"frequency_cm-1": 764, "symmetry": "B2u", "allowed_in": "infrared", "gruneisen_parameter": 0.76, "slope_cm-1_per_GPa": 6.4, "kinetic_energy_and_motion": "O 86%; stretches Ge–O symmetrically"}], "bulk_modulus_GPa": 91, "percent_change_of_axes_for_1_percent_of_volume": {"a": 0.32, "b": 0.39, "c": 0.29}}, "ground_state": {"method": "r²SCAN", "program": "dft", "energy_above_hull_meV_per_atom": 0, "magnetic_order": "none"}, "notes_on_the_results": {"notes": ["A separate calculation of its harmonic spectrum, by frozen waves, found no imaginary mode at its own wavevectors.", "The remaining notes are on the crystal's structure and ground state.", "Learned potentials relaxed some other structures of this formula and put them higher, and DFT didn't calculate them, so one may still be lower."]}, "run_times": {"this_property": ["r²SCAN relaxation in a fixed cell, 6 runs (18 atoms, 216 k-points): from 9 s (1 step) to 18 s (4 steps) on 16 vCPUs (AMD EPYC), summing to 74 s.", "r²SCAN DFPT Γ-point phonons with their ground state, 3 runs (18 atoms, 60 k-points): 21 to 24 s each on 16 vCPUs (Intel Xeon), summing to 67 s.", "Together these used 38 vCPU-minutes."]}}